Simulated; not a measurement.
{"formula": "Cr", "space_group": "Pm-3n", "property": "lattice thermal conductivity", "of": {"temperature_K": 300}, "method": {"name": "the phonons' Boltzmann equation with three-phonon, four-phonon and isotope scattering but none by electrons, and wave-like tunnelling between branches, on forces from r²SCAN", "program": "The DFT code, phono3py 4.13 and FourPhonon 1.3, with our own scripts for the force constants", "known_error": "In our test on six metals, against the lattice's part in published calculations that have the electrons' scattering, three came within 15% and three were about 2 to 4 times too high, and four carbides and nitrides that we checked for their high values were 4 to 9 times too high."}, "notes": ["The conductivity is a mean over directions, for the perfect lattice as it is at 0 K, whether or not that survives to this temperature.", "The force constants were fitted to the forces in 62 randomly displaced supercells.", "In r²SCAN the crystal has no gap, or one of under 0.1 eV. Heat that electrons carry, which is most of a good metal's, is left out, and so is their scattering of phonons. In our test, InAs, InSb and black phosphorus, whose calculated gaps are under 0.1 eV, came within 13% of their measured conductivities. Cu, TiC and θ-TaN came within 15% of the lattice's part in published calculations that have that scattering, but W was 4 times as high. Al was about 2 to 3.5 times as high as published even without it. TiN, HfN, TaC and NbC, which were checked for their high values, were 4 to 9 times as high as published lattice parts.", "The strongest bonds set the cubic forces' share, which says little of a loosely held atom.", "The carriers' medians are weighted by the heat that each mode carries, and that of the free path needn't be the product of the other two. These medians follow whichever modes still carry the heat, so more scattering can raise them.", "Branches are counted from the lowest at each wavevector.", "The phonons' mesh has 1,331 wavevectors, and a listed mode's share of the heat is that of all its equivalent wavevectors together. The modes nearest Γ also stand for the longer waves that the mesh misses, so their shares, and those of the lowest frequencies, depend on the mesh.", "Tunnelling between branches is in the conductivity, and is left out of the shares of the heat and of the medians.", "The grains' walls are taken to scatter every phonon.", "The heat capacity and the diffusivity too are the vibrations' alone.", "The supercells' electrons are smeared by 0.2 eV, which weakens any anomaly that comes from the Fermi surface.", "Wavevectors q are in the reciprocal axes of the conventional cell.", "The remaining notes are on the crystal's structure and ground state.", "A real form can lie above another if it is made at high pressure or temperature. DFT can also misrank two forms, as r²SCAN puts rutile above anatase, and hcp Co above bcc."], "caution": "Some of these results are doubtful; see the notes after them.", "structure": {"cell": {"a": 4.509}, "sites": [["Cr", "2a", 0, 0, 0], ["Cr", "6c", 0.25, 0, 0.5]], "relaxed_in": "r²SCAN", "starting_structure": "a calculated one from the Materials Project"}, "values": {"conductivity_W_per_m_K": 100, "isotopically_pure_conductivity_W_per_m_K": 120, "conductivity_in_100_nm_grains_W_per_m_K": 51, "frequency_below_which_heat_is_carried_in_100_nm_grains_cm-1": {"50%": 186, "90%": 277}, "percent_of_heat_by_the_lowest_three_branches_in_100_nm_grains": 46, "lattice_thermal_diffusivity_mm2_per_s": 32, "isochoric_heat_capacity_MJ_per_m3_K": 3.2, "heat_carriers": {"median_free_path_nm": 86, "median_speed_km_per_s": 3.3, "median_lifetime_ps": 26, "percent_of_heat_capacity_that_carries_half_the_heat": 8.7}, "frequency_below_which_heat_is_carried_cm-1": {"50%": 172, "90%": 268}, "percent_of_heat_by_frequency_cm-1": {"0 to 50": 7, "50 to 100": 11, "100 to 150": 18, "150 to 200": 33, "200 to 250": 17, "250 to 300": 12, "over 300": 2}, "percent_of_heat_by_branch": {"1": 19, "2": 16, "3": 20, "4": 11, "5": 5, "6": 3, "7 to 24": 27}, "modes_that_carry_the_most_heat": [{"branch": 2, "at": "q = (1/11, 0, 0)", "equivalent_wavevectors": 6, "frequency_cm-1": 24, "speed_km_per_s": 3.5, "lifetime_ps": 400, "percent_of_heat": 1.9}, {"branch": 1, "at": "q = (1/11, 0, 0)", "equivalent_wavevectors": 6, "frequency_cm-1": 24, "speed_km_per_s": 3.5, "lifetime_ps": 400, "percent_of_heat": 1.9}, {"branch": 3, "at": "q = (2/11, 2/11, 1/11)", "equivalent_wavevectors": 24, "frequency_cm-1": 144, "speed_km_per_s": 6.5, "lifetime_ps": 47, "percent_of_heat": 1.9}, {"branch": 4, "at": "q = (3/11, 2/11, 1/11)", "equivalent_wavevectors": 48, "frequency_cm-1": 178, "speed_km_per_s": 5.0, "lifetime_ps": 40, "percent_of_heat": 1.8}, {"branch": 1, "at": "q = (1/11, 1/11, 0)", "equivalent_wavevectors": 12, "frequency_cm-1": 34, "speed_km_per_s": 3.5, "lifetime_ps": 210, "percent_of_heat": 1.7}, {"branch": 3, "at": "q = (1/11, 1/11, 0)", "equivalent_wavevectors": 12, "frequency_cm-1": 72, "speed_km_per_s": 7.4, "lifetime_ps": 44, "percent_of_heat": 1.5}, {"branch": 3, "at": "q = (1/11, 1/11, 1/11)", "equivalent_wavevectors": 8, "frequency_cm-1": 84, "speed_km_per_s": 7.0, "lifetime_ps": 74, "percent_of_heat": 1.4}, {"branch": 3, "at": "q = (2/11, 1/11, 1/11)", "equivalent_wavevectors": 24, "frequency_cm-1": 122, "speed_km_per_s": 7.1, "lifetime_ps": 25, "percent_of_heat": 1.2}], "heat_capacity_weighted_anharmonic_linewidth_percent_of_frequency": 0.091, "cubic_forces_at_classical_thermal_displacements_percent_of_harmonic": 9, "four_phonon_percent_of_heat_carrying_phonons_scattering": 8, "tunnelling_percent_of_conductivity": 1}, "measured": ["Measured on Cr (Im-3m): thermal conductivity 96.5 W/(m K) (273 K).", "Measured on Cr (Im-3m): thermal conductivity 91 W/(m K) (at STP).", "Measured on Cr (Im-3m): thermal conductivity 95 W/(m K) (standard conditions)."], "ground_state": {"method": "r²SCAN", "program": "dft", "energy_above_hull_meV_per_atom": 355, "magnetic_order": "none"}, "notes_on_the_results": {"notes": ["Its phonons live so long that scattering by electrons, which is left out, may well dominate. So the conductivity may be several times too high, and fall too fast with temperature.", "The conductivity would be 12% higher without four-phonon scattering, and 7% lower in the relaxation-time approximation.", "Our own correction for the longest sound waves, which phono3py's mesh samples poorly, gives 4% of the conductivity.", "By the fitted force constants, the lowest optical mode at Γ is 178 cm⁻¹; and the lowest mode of the waves that double the cell, at X, is 120 cm⁻¹, moving the atoms mostly across the wavevector.", "A separate calculation of its harmonic spectrum, by frozen waves, found no imaginary mode at its own wavevectors.", "The remaining notes are on the crystal's structure and ground state.", "Another structure of this formula, a measured one (COD 5000220) in space group Im-3m, lies 355 meV per atom below the crystal."]}, "run_times": {"this_property": ["Drawing of randomly displaced supercells: 1 s on 4 vCPUs (AMD EPYC).", "r²SCAN single point, 66 runs: from 20 s (24 atoms, 4×4×4 k-mesh) to 2.6 min (40 atoms, 128 k-points) on 16 vCPUs (AMD EPYC), summing to 49 min.", "phono3py and FourPhonon, phonon Boltzmann transport with three-phonon scattering and randomly sampled four-phonon processes, after a fit of force constants to given forces (8 atoms, 1,331 three-phonon q-points): 69 s on 16 vCPUs (Intel Xeon).", "Together these used 13 vCPU-hours."]}}